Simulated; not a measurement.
{"material": "amorphous Ba₂Sc₂O₅ on SiGe₃", "family": "amorphous insulators on silicon, germanium and other cubic channels", "design": {"channel": "SiGe3", "host": "Sc", "guest": "Ba", "share": 0.5, "nitrogen": 0}, "what": "one cell of amorphous Ba₂Sc₂O₅", "formula": "Ba22Sc22O55", "method": "Quenched from the melt with the learned potential PET-MAD, which also gave the vibrations, and relaxed with its cell in r²SCAN (our DFT code). The gap with vibrations is from one snapshot, so its difference from the gap at rest is noisy. A gap is at Γ. It passes over one filled level for every 20 anions, and up to as many empty ones that are spread over fewer than ten atoms. Our DFT code is version 0.2.0, and VASP is version 6.6.1, in our patched build r10. PET-MAD gives forces in two ways, as the gradient of its energy and by a quicker direct prediction, which needn't agree with it. This cell was quenched with the gradient, and the glasses in the method's own check against measurements with the direct forces. The optical permittivity is from r²SCAN in VASP.", "check_against_measurements": {"summary": "This method failed its check, against internal photoemission from one group on 12 channels and photoemission from seven groups on silicon. Between channels, a change in the insulator's conduction edge over the channel's valence edge was 0.68 eV off (root mean square), where 0.5 was allowed and predicting no change gives 0.70. A change of insulator was 0.69 eV off for electrons, against 0.64, and 0.87 for holes, against 0.92. Without silica, both were about twice as far off as predicting no change. Against internal photoemission, the conduction edges of insulators other than silica lay 0.5 eV too low on silicon, on average, and 0.5 eV too high on germanium. Barriers for holes were 0.7 eV too high on average, and Al₂O₃'s and HfO₂'s on silicon 0.9 to 2.3 eV too high. Nine of the alloy channels weren't compared, SiGe among them. The channel's gap, which the barrier for electrons subtracts, is unchecked, as are the density, the permittivity and the bonds.", "properties": {}}, "caveats": ["By our own rule, a cell is partly crystallised if its cations' strongest Bragg peak is over half a perfect crystal's. Glassy ones have 0.15 to 0.4 of it, and some lie between.", "The hybrid's gaps of these glasses can miss those of real films by about 2 eV either way. Silica's is 9.9 eV against a measured 8.9 (Afanas'ev and Stesmans, 2000)."], "quench_ps": 13.8, "partly_crystallised": false, "density_g_cm3": 4.473, "optical_permittivity_zz": 3.583, "gap_ev": {"r2scan": 3.402, "hse06": 4.311, "dielectric_dependent_pbe0": 5.283, "dielectric_dependent_pbe0_with_vibrations": 5.093}, "cations": {"Ba": {"anions_around": 5.727, "median_bond_angstrom": 2.735}, "Sc": {"anions_around": 4.591, "median_bond_angstrom": 2.029}}, "largest_force_left_ev_angstrom": 0.025, "structure_from_learned_potential": {"lattice_angstrom": [[12.236, 0.0, 0.0], [0.0, 12.236, 0.0], [0.0, 0.0, 12.236]], "sites_fractional": [["Ba", 0.0647, 0.8632, 0.1269], ["Ba", 0.8509, 0.8034, 0.3831], ["Ba", 0.3431, 0.413, 0.0014], ["Sc", 0.0258, 0.7647, 0.8449], ["Sc", 0.6352, 0.023, 0.5516], ["O", 0.6667, 0.8289, 0.9741], ["O", 0.2986, 0.5948, 0.0906], ["Ba", 0.8935, 0.9815, 0.6582], ["O", 0.1423, 0.6789, 0.2406], ["O", 0.9704, 0.5009, 0.156], ["O", 0.3233, 0.5682, 0.8448], ["O", 0.213, 0.0397, 0.8114], ["O", 0.1439, 0.1046, 0.3355], ["Ba", 0.3666, 0.9698, 0.9747], ["O", 0.4916, 0.9718, 0.8153], ["O", 0.9407, 0.2653, 0.3816], ["O", 0.5369, 0.3519, 0.8579], ["O", 0.7781, 0.9847, 0.4866], ["Sc", 0.244, 0.6774, 0.9487], ["O", 0.5451, 0.8921, 0.5521], ["Sc", 0.1986, 0.0811, 0.6552], ["O", 0.2958, 0.4765, 0.6173], ["Ba", 0.5399, 0.6482, 0.1062], ["O", 0.8298, 0.4841, 0.4028], ["Ba", 0.0342, 0.5067, 0.3773], ["O", 0.6655, 0.3807, 0.5478], ["Sc", 0.6497, 0.9654, 0.828], ["Ba", 0.7179, 0.2859, 0.7247], ["O", 0.2632, 0.9786, 0.5475], ["O", 0.6466, 0.0075, 0.1947], ["Sc", 0.6265, 0.753, 0.6136], ["O", 0.1892, 0.3134, 0.4531], ["O", 0.987, 0.1773, 0.8985], ["Sc", 0.7308, 0.9423, 0.0767], ["O", 0.2208, 0.6991, 0.5807], ["Sc", 0.8123, 0.3454, 0.4696], ["Ba", 0.8039, 0.1015, 0.3081], ["Sc", 0.073, 0.7668, 0.5609], ["O", 0.2602, 0.2276, 0.6733], ["O", 0.2441, 0.9072, 0.2741], ["Ba", 0.4962, 0.5068, 0.7126], ["O", 0.3016, 0.2343, 0.193], ["O", 0.7824, 0.3348, 0.9311], ["Sc", 0.2859, 0.7413, 0.1963], ["Ba", 0.3704, 0.8393, 0.6669], ["Ba", 0.8459, 0.6759, 0.0986], ["Sc", 0.258, 0.0729, 0.2015], ["O", 0.5691, 0.3956, 0.1022], ["Ba", 0.4456, 0.1782, 0.7735], ["O", 0.4737, 0.2881, 0.612], ["O", 0.0179, 0.91, 0.9201], ["Ba", 0.9628, 0.489, 0.924], ["O", 0.4185, 0.3612, 0.4049], ["O", 0.0675, 0.5258, 0.7403], ["O", 0.9848, 0.8009, 0.6904], ["O", 0.6989, 0.6292, 0.2246], ["O", 0.857, 0.8804, 0.16], ["Sc", 0.1741, 0.9601, 0.4112], ["Sc", 0.3236, 0.3313, 0.5629], ["Sc", 0.7204, 0.7096, 0.8559], ["O", 0.2881, 0.8054, 0.043], ["O", 0.6898, 0.2857, 0.3496], ["O", 0.0833, 0.6677, 0.9979], ["O", 0.6752, 0.0825, 0.7034], ["O", 0.8793, 0.6807, 0.8701], ["Ba", 0.3381, 0.607, 0.4432], ["Sc", 0.5597, 0.2828, 0.4668], ["Ba", 0.5348, 0.1979, 0.195], ["Sc", 0.0701, 0.2023, 0.4457], ["O", 0.6662, 0.6299, 0.7262], ["O", 0.407, 0.0358, 0.1673], ["O", 0.7381, 0.0559, 0.9496], ["Sc", 0.2826, 0.3341, 0.3153], ["O", 0.1936, 0.4427, 0.2486], ["O", 0.7101, 0.8449, 0.7411], ["O", 0.1876, 0.7396, 0.8052], ["O", 0.1395, 0.4198, 0.0109], ["O", 0.8644, 0.2093, 0.1268], ["Ba", 0.4935, 0.919, 0.3271], ["Ba", 0.6312, 0.5613, 0.4044], ["Ba", 0.0679, 0.2742, 0.1367], ["Sc", 0.6411, 0.4165, 0.9625], ["O", 0.1629, 0.0599, 0.0671], ["O", 0.4881, 0.6674, 0.5712], ["O", 0.4228, 0.7209, 0.2776], ["O", 0.6794, 0.5765, 0.9608], ["O", 0.7289, 0.7048, 0.5062], ["O", 0.8886, 0.3493, 0.6192], ["Ba", 0.7807, 0.4069, 0.2017], ["Ba", 0.8626, 0.5831, 0.6342], ["O", 0.5615, 0.1194, 0.4428], ["Ba", 0.0635, 0.3163, 0.7216], ["Sc", 0.8388, 0.1864, 0.9749], ["Sc", 0.2121, 0.5905, 0.7156], ["Sc", 0.1315, 0.5485, 0.1299], ["O", 0.0563, 0.1259, 0.5913], ["Sc", 0.0912, 0.0515, 0.9185], ["O", 0.9803, 0.6671, 0.4866], ["O", 0.0397, 0.8921, 0.4586]]}, "structure_after_r2scan": {"lattice_angstrom": [[12.168, 0.072, -0.269], [0.072, 12.252, -0.006], [-0.269, -0.006, 12.182]], "sites_fractional": [["Ba", 0.0657, 0.8586, 0.1263], ["Ba", 0.8312, 0.804, 0.3758], ["Ba", 0.3505, 0.4117, 0.0053], ["Sc", 0.0274, 0.7607, 0.8416], ["Sc", 0.6246, 0.029, 0.5526], ["O", 0.6648, 0.8316, 0.9719], ["O", 0.2998, 0.5893, 0.0944], ["Ba", 0.8884, 0.9818, 0.6643], ["O", 0.1486, 0.6748, 0.2409], ["O", 0.9703, 0.5004, 0.1492], ["O", 0.3281, 0.567, 0.8486], ["O", 0.2047, 0.0434, 0.8126], ["O", 0.1425, 0.102, 0.3326], ["Ba", 0.3603, 0.969, 0.9692], ["O", 0.488, 0.9715, 0.815], ["O", 0.9433, 0.2739, 0.3802], ["O", 0.5327, 0.3576, 0.8678], ["O", 0.7673, 0.9893, 0.4912], ["Sc", 0.2508, 0.6744, 0.9498], ["O", 0.5394, 0.8955, 0.5506], ["Sc", 0.1975, 0.0814, 0.6552], ["O", 0.2924, 0.4747, 0.6221], ["Ba", 0.5389, 0.6792, 0.0905], ["O", 0.8232, 0.484, 0.3909], ["Ba", 0.0315, 0.5054, 0.3729], ["O", 0.6665, 0.3917, 0.5439], ["Sc", 0.6476, 0.965, 0.8295], ["Ba", 0.7168, 0.2942, 0.7243], ["O", 0.2542, 0.9741, 0.55], ["O", 0.6586, 0.0054, 0.2042], ["Sc", 0.6196, 0.7542, 0.612], ["O", 0.1942, 0.3113, 0.4514], ["O", 0.9807, 0.1758, 0.8955], ["Sc", 0.7329, 0.9422, 0.08], ["O", 0.2114, 0.6964, 0.5786], ["Sc", 0.8101, 0.3491, 0.4691], ["Ba", 0.8252, 0.0916, 0.3149], ["Sc", 0.0648, 0.7686, 0.551], ["O", 0.2675, 0.2247, 0.6724], ["O", 0.2486, 0.902, 0.2742], ["Ba", 0.4961, 0.5095, 0.715], ["O", 0.3044, 0.2271, 0.1975], ["O", 0.782, 0.3352, 0.9401], ["Sc", 0.2923, 0.7356, 0.198], ["Ba", 0.3657, 0.8365, 0.6685], ["Ba", 0.8433, 0.6724, 0.1027], ["Sc", 0.263, 0.0655, 0.2035], ["O", 0.5843, 0.392, 0.114], ["Ba", 0.454, 0.1801, 0.7783], ["O", 0.4827, 0.2935, 0.6175], ["O", 0.0157, 0.907, 0.914], ["Ba", 0.9595, 0.4888, 0.9196], ["O", 0.4186, 0.3712, 0.4103], ["O", 0.0666, 0.5305, 0.7409], ["O", 0.982, 0.7987, 0.6835], ["O", 0.6925, 0.6869, 0.2295], ["O", 0.8658, 0.8823, 0.1584], ["Sc", 0.1717, 0.9564, 0.4067], ["Sc", 0.3266, 0.3315, 0.5661], ["Sc", 0.7214, 0.7117, 0.8548], ["O", 0.3159, 0.7958, 0.0443], ["O", 0.6956, 0.2726, 0.3586], ["O", 0.0896, 0.6687, 0.996], ["O", 0.6688, 0.0872, 0.7073], ["O", 0.8804, 0.6814, 0.8704], ["Ba", 0.3298, 0.6032, 0.4445], ["Sc", 0.5589, 0.2885, 0.4694], ["Ba", 0.5408, 0.1878, 0.2072], ["Sc", 0.0741, 0.2032, 0.4425], ["O", 0.6662, 0.6304, 0.7256], ["O", 0.411, 0.0269, 0.1666], ["O", 0.7339, 0.0554, 0.9537], ["Sc", 0.2854, 0.3309, 0.3166], ["O", 0.1914, 0.4368, 0.2468], ["O", 0.7077, 0.8455, 0.7415], ["O", 0.1911, 0.741, 0.8067], ["O", 0.1421, 0.4177, 0.0055], ["O", 0.8732, 0.1959, 0.1281], ["Ba", 0.5054, 0.9068, 0.327], ["Ba", 0.6225, 0.5685, 0.3827], ["Ba", 0.0779, 0.2701, 0.128], ["Sc", 0.6424, 0.4199, 0.9715], ["O", 0.1644, 0.0541, 0.0658], ["O", 0.476, 0.6732, 0.5781], ["O", 0.4284, 0.7096, 0.2839], ["O", 0.6805, 0.581, 0.967], ["O", 0.7151, 0.7044, 0.5019], ["O", 0.8876, 0.3531, 0.6241], ["Ba", 0.7941, 0.3825, 0.2014], ["Ba", 0.8589, 0.5868, 0.6281], ["O", 0.5436, 0.1256, 0.4431], ["Ba", 0.0687, 0.3175, 0.724], ["Sc", 0.8372, 0.1827, 0.9747], ["Sc", 0.2107, 0.592, 0.7159], ["Sc", 0.1347, 0.5468, 0.1271], ["O", 0.0548, 0.1307, 0.5887], ["Sc", 0.0854, 0.0489, 0.9169], ["O", 0.9706, 0.6674, 0.4767], ["O", 0.0338, 0.8927, 0.4434]]}, "run_times": ["r²SCAN and HSE06 on the channel's crystal in our DFT code (8 atoms): 227 s on 16 vCPUs (AMD EPYC).", "melt and quench of the insulator on the channel with PET-MAD, 10 runs (221 atoms): 769 to 3,725 s each on 16 vCPUs (AMD EPYC).", "r²SCAN relaxation of the stack in our DFT code, 10 runs (221 atoms): 287 to 853 s each on 16 vCPUs (AMD EPYC, Intel Xeon).", "melt, quench and vibrations of the glass with PET-MAD, on its energy's gradient, 6 runs (99 atoms): 3,218 to 3,469 s each on 4 vCPUs (AMD EPYC).", "r²SCAN relaxation of the glass in our DFT code, 6 runs (99 atoms): 123 to 470 s each on 16 vCPUs (AMD EPYC, Intel Xeon).", "levels of the glass in our DFT code, once with HSE06 and twice with dielectric-dependent PBE0, 6 runs (99 atoms): 305 to 366 s each on 16 vCPUs (AMD EPYC)."]}